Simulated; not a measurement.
{"formula": "ZnAl2Te4", "space_group": "I-4", "property": "phonon spectrum", "method": {"name": "harmonic phonons by finite displacements in r²SCAN+rVV10", "program": "The DFT code for the forces and phonopy 4.13 for the interpolation, with our own scripts for the force constants and sums", "known_error": "In our tests of r²SCAN on insulators without moments, the highest optical frequency at Γ, without any longitudinal shift, was typically 1.3% from the measured one (91 crystals) and the entropy at 298 K 1.2% (62), with nine in ten within about 6 and 4%, but one soft polar mode was 30% too low."}, "notes": ["The force constants are from frozen waves at 4 distinct wavevectors, on a superlattice that is at least 11 Å across.", "The LO–TO splitting is from Born charges and ε∞ found by perturbation theory with r²SCAN.", "The optical frequencies at Γ are without the shift of the longitudinal modes.", "The sums over the modes are given whether or not the crystal survives to each temperature, and leave out anharmonicity and thermal expansion.", "An instability between the calculated wavevectors could be missed, as could a weak one to a uniform strain.", "The Debye temperature is that of a Debye spectrum with the same mean frequency, and can lie far from the usual one, which rests on the sound waves.", "The dispersion's lines are in the reciprocal axes of the conventional cell, and run from Γ up to the wave that doubles the primitive cell. A point with * is interpolated, which is least sure for the lowest branches, and can make a real mode imaginary. At ζ = 0 the longitudinal modes have their shift for that direction.", "Wavevectors q are in the reciprocal axes of the conventional cell.", "The values leave out spin–orbit coupling.", "The remaining notes are on the crystal's structure and ground state.", "The gap in r²SCAN+rVV10 is typically 20 to 30% too narrow, by our tests.", "With spin–orbit coupling a gap in r²SCAN+rVV10 is usually too narrow, so it needn't be nearer the real one than the gap without."], "values": {"has_imaginary_modes": false, "highest_frequency_cm-1": 344, "optical_frequencies_at_gamma_cm-1": [64, 64, 81, 88, 88, 101, 106, 133, 149, 165, 165, 181, 275, 292, 292, 321, 321, 330], "highest_longitudinal_frequency_at_gamma_cm-1": 338, "frequencies_at_zone_boundary_cm-1": {"q = (1/2, 1/2, 0)": [39, 46, 50, 53, 58, 59, 78, 85, 104, 124, 139, 143, 165, 167, 182, 275, 306, 306, 318, 324, 342], "q = (1/2, 0, 1/2)": [45, 57, 57, 65, 71, 75, 79, 90, 98, 112, 121, 139, 171, 172, 174, 275, 291, 308, 312, 325, 341], "q = (0, 0, 1)": [52, 52, 58, 58, 60, 71, 71, 76, 83, 111, 135, 147, 165, 165, 182, 286, 286, 301, 333, 343, 343]}, "dispersion_cm-1": {"(ζ, 0, 0)": {"ζ = 0": [0, 0, 0, 64, 65, 81, 88, 88, 101, 106, 133, 149, 165, 172, 181, 275, 292, 300, 321, 330, 338], "ζ = 1/4*": [31, 34, 43, 63, 69, 73, 85, 88, 100, 106, 130, 145, 167, 174, 178, 273, 292, 302, 321, 324, 339], "ζ = 1/2*": [48, 53, 56, 61, 73, 77, 83, 88, 95, 111, 124, 138, 171, 172, 174, 275, 291, 308, 312, 325, 341], "ζ = 3/4*": [51, 56, 59, 61, 66, 72, 78, 80, 88, 113, 131, 138, 167, 170, 178, 283, 289, 302, 322, 336, 343], "ζ = 1": [52, 52, 58, 58, 60, 71, 71, 76, 83, 111, 135, 147, 165, 165, 182, 286, 286, 301, 333, 343, 343]}, "(ζ, ζ, 0)": {"ζ = 0": [0, 0, 0, 64, 65, 81, 88, 88, 101, 106, 133, 149, 165, 172, 181, 275, 292, 300, 321, 330, 338], "ζ = 1/8*": [18, 25, 35, 64, 67, 75, 85, 88, 100, 106, 132, 147, 165, 173, 180, 274, 293, 301, 323, 327, 337], "ζ = 1/4*": [33, 48, 57, 61, 62, 69, 80, 85, 99, 110, 134, 144, 166, 175, 176, 273, 295, 305, 319, 327, 335], "ζ = 3/8*": [41, 49, 56, 56, 58, 65, 70, 87, 102, 118, 139, 142, 166, 170, 179, 274, 300, 310, 316, 326, 339], "ζ = 1/2": [39, 46, 50, 53, 58, 59, 78, 85, 104, 124, 139, 143, 165, 167, 182, 275, 306, 306, 318, 324, 342]}, "(0, 0, ζ)": {"ζ = 0": [0, 0, 0, 64, 64, 81, 88, 88, 102, 106, 133, 149, 165, 165, 186, 292, 292, 301, 321, 321, 335], "ζ = 1/4*": [16, 16, 25, 64, 64, 79, 85, 85, 97, 109, 135, 147, 165, 165, 185, 291, 291, 301, 325, 325, 335], "ζ = 1/2*": [32, 32, 47, 63, 63, 73, 80, 80, 91, 112, 138, 143, 165, 165, 184, 288, 288, 301, 334, 334, 334], "ζ = 3/4*": [45, 45, 60, 61, 61, 71, 74, 74, 85, 112, 136, 145, 165, 165, 182, 286, 286, 301, 333, 341, 341], "ζ = 1": [52, 52, 58, 58, 60, 71, 71, 76, 83, 111, 135, 147, 165, 165, 182, 286, 286, 301, 333, 343, 343]}}, "density_of_states": {"bin_width_cm-1": 20, "percent_of_modes": [0, 2, 13, 17, 9, 5, 8, 3, 13, 1, 0, 0, 0, 4, 5, 9, 9, 2]}, "mean_frequency_cm-1": 160, "mean_frequency_by_element_cm-1": {"Zn": 135, "Al": 282, "Te": 106}, "debye_temperature_of_the_mean_frequency_K": 307, "widest_gap_cm-1": 87, "branch_groups": [{"branches": 12, "range_cm-1": [0, 149], "kinetic_energy_percent": {"Te": 85}}, {"branches": 3, "range_cm-1": [165, 186], "kinetic_energy_percent": {"Zn": 62, "Te": 38}}, {"branches": 6, "range_cm-1": [273, 344], "kinetic_energy_percent": {"Al": 88, "Te": 12}}], "zero_point_energy_meV_per_atom": 29.8, "vibrational_free_energy_meV_per_atom": {"50 K": 29, "100 K": 23, "200 K": 0, "298 K": -35, "600 K": -182, "1000 K": -437}, "vibrational_entropy_J_per_K_mol_atoms": {"50 K": 6.3, "100 K": 15.4, "200 K": 28.8, "298 K": 37.8, "600 K": 54.7, "1000 K": 67.3}, "isochoric_heat_capacity_J_per_K_mol_atoms": {"50 K": 9.9, "100 K": 16.4, "200 K": 21.7, "298 K": 23.3, "600 K": 24.5, "1000 K": 24.8}, "isochoric_specific_heat_at_298_K_J_per_g_K": 0.259, "mean_on_site_force_constant_N_per_m": {"Zn": 82, "Al": 137, "Te": 114}, "rms_displacement_along_one_axis_at_298_K_Å": {"Zn": 0.123, "Al": 0.11, "Te": 0.108}, "rms_displacement_along_one_axis_at_0_K_Å": {"Zn": 0.05, "Al": 0.054, "Te": 0.041}, "rms_displacement_by_axis_at_298_K_Å": {"Zn": {"c": 0.125, "perpendicular to c": 0.122}, "Al": {"c": 0.107, "perpendicular to c": 0.111}, "Te": {"c": 0.107, "perpendicular to c": 0.108}}}, "structure": {"cell": {"a": 6, "c": 11.829}, "sites": [["Zn", "2a", 0, 0, 0], ["Al", "2b", 0, 0, 0.5], ["Al", "2c", 0, 0.5, 0.25], ["Te", "8g", 0.2349, 0.2617, 0.6328]], "relaxed_in": "r²SCAN+rVV10", "starting_structure": "a calculated one from the Materials Project"}, "ground_state": {"method": "r²SCAN+rVV10", "program": "dft", "energy_above_hull_meV_per_atom": 0, "magnetic_order": "none"}, "notes_on_the_results": {"notes": ["The zone's boundary is listed only where a wave doubles the cell. The softest mode there has 77% of its kinetic energy on Te and 14% on Zn."]}, "run_times": {"this_property": ["r²SCAN+rVV10 single point, 51 runs: from 9 s (7 atoms, 128 k-points) to 3.2 min (14 atoms, 64 k-points) on 4 vCPUs, summing to 37 min.", "r²SCAN DFPT permittivity and Born charges with their ground state (7 atoms, 75 k-points, 7×7×7 k-mesh for the density and further k-points of its own for the field's response): 25 s on 16 vCPUs (AMD EPYC).", "phonopy, phonon spectrum and thermal properties from given force constants (7 atoms): 2 s on 4 vCPUs (AMD EPYC).", "phonopy, phonon density of states from given force constants (7 atoms): 2 s on 4 vCPUs (AMD EPYC).", "phonopy, phonon dispersion from given force constants (7 atoms): 2 s on 4 vCPUs (AMD EPYC).", "Together these used 2.6 vCPU-hours."]}}